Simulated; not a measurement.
{"formula": "DyCrTeO6", "space_group": "P-31c", "property": "lattice thermal conductivity", "of": {"temperature_K": 300}, "method": {"name": "the phonons' Boltzmann equation with three-phonon, four-phonon and isotope scattering but none by spins, and wave-like tunnelling between branches, on forces from r²SCAN+U", "program": "Our DFT code, phono3py 4.13 and FourPhonon 1.3, with our own scripts for the force constants", "known_error": "In our test of r²SCAN near 300 K on 44 crystals that are bonded in three dimensions, it lay typically 13% above single crystals' measured values and 50% above polycrystals', and one in ten was off by a factor of 2. None of those was a metal or a magnet, or held hydrogen."}, "notes": ["The conductivity is a mean over directions, for the perfect lattice as it is at 0 K, whether or not that survives to this temperature.", "The force constants were fitted to the forces in 40 randomly displaced supercells, with Born charges found by perturbation theory in our DFT code with PBEsol+U, on the crystal as relaxed in that, with a U of 2.8 eV on Cr.", "The strongest bonds set the cubic forces' share, which says little of a loosely held atom.", "The carriers' medians are weighted by the heat that each mode carries, and that of the free path needn't be the product of the other two. These medians follow whichever modes still carry the heat, so more scattering can raise them.", "Branches are counted from the lowest at each wavevector.", "The phonons' mesh has 405 wavevectors, and a listed mode's share of the heat is that of all its equivalent wavevectors together. The modes nearest Γ also stand for the longer waves that the mesh misses, so their shares, and those of the lowest frequencies, depend on the mesh.", "Tunnelling between branches is in the conductivity, and is left out of the shares of the heat and of the medians.", "The crystal is taken as perfectly ordered, and any mixing of its elements on one kind of site, as in a solid solution, would usually lower the conductivity, and greatly if their masses differ widely.", "The 4f levels of Dy, which scatter phonons and hold heat in a real crystal, are left out.", "The heat capacity and the diffusivity too are the vibrations' alone.", "Wavevectors q are in the reciprocal axes of the conventional cell.", "Our tests of these vibrations against measurement had no crystal with a partly filled 4f shell in the core.", "The values leave out spin–orbit coupling.", "The remaining notes are on the crystal's structure and ground state.", "Dy is calculated as trivalent, with its 4f electrons held in the core, so their moment and levels are left out. Its PAW file is pslibrary's, regenerated with an added f projector that was set by agreement with VASP.", "In our tests on oxides, the gap in r²SCAN with a U missed measured ones by 0.5 eV on average, and was about as often too wide as too narrow.", "The ground state's values with spin–orbit coupling are our DFT code's without it, plus the changes that VASP finds in r²SCAN+U, since our DFT code can't add it with our PAW files that hold 4f electrons in the core.", "r²SCAN+U can choose the wrong magnetic order, or give one to a crystal that really has none."], "caution": "The crystal's structure or ground state is in some doubt; see the notes after the results.", "structure": {"cell": {"a": 5.119, "c": 9.716}, "sites": [["Dy", "2b", 0, 0, 0], ["Cr", "2c", "1/3", "2/3", 0.25], ["Te", "2d", "2/3", "1/3", 0.25], ["O", "12i", 0.009, 0.3653, 0.6401]], "relaxed_in": "r²SCAN+U (U = 1 eV on Cr)", "starting_structure": "a calculated one from the Materials Project"}, "values": {"conductivity_W_per_m_K": 12, "conductivity_by_axis_W_per_m_K": {"a": 12, "b": 12, "c": 10}, "isotopically_pure_conductivity_W_per_m_K": 12, "conductivity_in_100_nm_grains_W_per_m_K": 7.1, "conductivity_by_axis_within_one_100_nm_grain_W_per_m_K": {"a": 7.7, "b": 7.7, "c": 6.1}, "frequency_below_which_heat_is_carried_in_100_nm_grains_cm-1": {"50%": 91, "90%": 322}, "percent_of_heat_by_the_lowest_three_branches_in_100_nm_grains": 51, "lattice_thermal_diffusivity_mm2_per_s": 4.7, "isochoric_heat_capacity_MJ_per_m3_K": 2.47, "heat_carriers": {"median_free_path_nm": 57, "median_speed_km_per_s": 2.9, "median_lifetime_ps": 17, "percent_of_heat_capacity_that_carries_half_the_heat": 1.3}, "frequency_below_which_heat_is_carried_cm-1": {"50%": 71, "90%": 238}, "percent_of_heat_by_frequency_cm-1": {"0 to 50": 22, "50 to 100": 49, "100 to 150": 12, "150 to 200": 5, "200 to 250": 2, "250 to 300": 2, "300 to 350": 4, "over 350": 3}, "percent_of_heat_by_branch": {"1": 21, "2": 18, "3": 25, "4": 6, "5": 6, "6": 2, "7 to 54": 21}, "modes_that_carry_the_most_heat": [{"branch": 3, "at": "q = (1/9, 0, 0)", "equivalent_wavevectors": 6, "frequency_cm-1": 56, "speed_km_per_s": 6.4, "lifetime_ps": 38, "percent_of_heat": 7.3}, {"branch": 3, "at": "q = (1/9, 0, 1/5)", "equivalent_wavevectors": 12, "frequency_cm-1": 69, "speed_km_per_s": 6.0, "lifetime_ps": 20, "percent_of_heat": 5.7}, {"branch": 1, "at": "q = (1/9, 0, 1/5)", "equivalent_wavevectors": 12, "frequency_cm-1": 35, "speed_km_per_s": 3.1, "lifetime_ps": 72, "percent_of_heat": 5.3}, {"branch": 3, "at": "q = (0, 0, 1/5)", "equivalent_wavevectors": 2, "frequency_cm-1": 38, "speed_km_per_s": 5.4, "lifetime_ps": 100, "percent_of_heat": 4.2}, {"branch": 2, "at": "q = (1/9, 0, 1/5)", "equivalent_wavevectors": 12, "frequency_cm-1": 38, "speed_km_per_s": 3.7, "lifetime_ps": 32, "percent_of_heat": 3.3}, {"branch": 1, "at": "q = (1/9, 0, 0)", "equivalent_wavevectors": 6, "frequency_cm-1": 26, "speed_km_per_s": 3.0, "lifetime_ps": 60, "percent_of_heat": 2.5}, {"branch": 5, "at": "q = (1/9, 0, 2/5)", "equivalent_wavevectors": 12, "frequency_cm-1": 92, "speed_km_per_s": 5.1, "lifetime_ps": 12, "percent_of_heat": 1.9}, {"branch": 2, "at": "q = (1/9, 0, 0)", "equivalent_wavevectors": 6, "frequency_cm-1": 34, "speed_km_per_s": 4.0, "lifetime_ps": 24, "percent_of_heat": 1.8}], "heat_capacity_weighted_anharmonic_linewidth_percent_of_frequency": 0.77, "cubic_forces_at_classical_thermal_displacements_percent_of_harmonic": 13, "four_phonon_percent_of_heat_carrying_phonons_scattering": 4, "tunnelling_percent_of_conductivity": 3}, "ground_state": {"method": "r²SCAN+U", "program": "our DFT code", "energy_above_hull_meV_per_atom": 0, "magnetic_order_without_4f_moments": "antiferromagnetic"}, "notes_on_the_results": {"notes": ["The forces are those of the antiferromagnetic state that was calculated, at 0 K. Its spins then have less symmetry than the crystal, so the fit averages the force constants over their domains, and misses the harmonic forces by 0.9%. Heat that the spins carry is left out, and so is their scattering of phonons. That scattering would lower the lattice's part, above all where the spins are disordered. In our test at 300 K, MnF₂, MnO and MnTe, and NiO and Fe₂O₃ with a U, came out at 0.7 to 1.4 times their measured conductivities, but Cr₂O₃ at 3.4 times.", "The conductivity would be 4% higher without four-phonon scattering, and 1% higher in the relaxation-time approximation.", "Our own correction for the longest sound waves, which phono3py's mesh samples poorly, gives 13% of the conductivity.", "The grains' walls are taken to scatter every phonon. The conductivity in grains includes 0.30 W/(m K) of tunnelling, which was calculated again with the walls' scattering added to the modes' widths. The values by axis within one grain include tunnelling.", "By the fitted force constants, the lowest optical mode at Γ is 106 cm⁻¹, moving the atoms mostly perpendicular to c, with 99% of its kinetic energy on Dy; and the lowest mode of the waves that double the cell, at M, is 55 cm⁻¹, moving the atoms mostly perpendicular to c, with 65% of its kinetic energy on Dy, 19% on Te and 10% on O. A mode can be low because its atoms are heavy, so these shares needn't show which atom is held most loosely.", "A separate calculation of its harmonic spectrum, by frozen waves, found no imaginary mode at its own wavevectors.", "The remaining notes are on the crystal's structure and ground state.", "Learned potentials relaxed some other structures of this formula and put them higher, and DFT didn't calculate them, so one may still be lower."]}, "run_times": {"this_property": ["Drawing of randomly displaced supercells: 2 s on 4 vCPUs (AMD EPYC).", "Our DFT code, r²SCAN+U single point, 44 runs (spin-polarised): from 32 s (108 atoms, 3 k-points) to 2.8 min (180 atoms, 4 k-points) on 16 vCPUs, summing to 46 min.", "Our DFT code, PBEsol+U single point (36 atoms, 24 k-points, spin-polarised): 56 s on 4 vCPUs (AMD EPYC).", "Our DFT code, PBEsol+U single point (36 atoms, 90 k-points, spin-polarised): 70 s on 16 vCPUs (Intel Xeon).", "Our DFT code, PBEsol+U relaxation (36 atoms, 24 k-points, spin-polarised, 5 steps): 79 s on 16 vCPUs (AMD EPYC).", "Our DFT code, PBEsol+U single point with band energies, 2 runs (36 atoms, 90 k-points, spin-polarised): 45 s (bands at 10 k-points) and 71 s (bands at 47 k-points) on 16 vCPUs (AMD EPYC).", "Our DFT code, PBEsol+U DFPT permittivity and Born charges with their ground state (36 atoms, 45 k-points, 96-point k-mesh for the field's response in a reduced basis, spin-polarised): 11 min on 16 vCPUs (AMD EPYC).", "phono3py and FourPhonon, phonon Boltzmann transport with three-phonon scattering and randomly sampled four-phonon processes, after a fit of force constants to given forces (18 atoms, 405 three-phonon q-points): 3.1 min on 16 vCPUs (AMD EPYC).", "Together these used 17 vCPU-hours."]}}